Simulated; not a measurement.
{"formula": "SrCu6Si2", "space_group": "P4/mmm", "property": "band gap", "method": {"name": "HSE06, without phonons or spin–orbit coupling", "program": "dft", "known_error": "In our tests HSE06 closed several narrow gaps, of up to 0.3 eV, and an optical one of 0.75 eV. A zero can also be false where the real crystal has a lower symmetry."}, "values": {"band_gap_eV": 0.0}, "structure": {"cell": {"a": 4.158, "c": 7.659}, "sites": [["Sr", "1a", 0, 0, 0], ["Cu", "1b", 0, 0, 0.5], ["Cu", "1d", 0.5, 0.5, 0.5], ["Cu", "4i", 0, 0.5, 0.3203], ["Si", "2h", 0.5, 0.5, 0.1654]], "relaxed_in": "r²SCAN", "starting_structure": "a calculated one from the Alexandria database"}, "ground_state": {"method": "r²SCAN", "program": "dft", "energy_above_hull_meV_per_atom": 42, "band_gap_eV": 0.0, "magnetic_order": "none"}, "run_times": {"this_property": ["HSE06 single point with band energies (9 atoms, 128 k-points, bands at 5 k-points): 30 s on 16 vCPUs (AMD EPYC)."]}}